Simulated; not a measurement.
{"formula": "Tl6MoBr12", "space_group": "P-1", "property": "electric field gradients and quadrupole couplings", "method": {"name": "r²SCAN+rVV10", "program": "dft", "known_error": "In our tests on 74 crystals, none a known magnet or with a U, 83 quadrupole couplings lay typically 10% from the measured ones, but small ones can be far off, and in four salts with nearly degenerate d orbitals Fe's Mössbauer splittings were mostly 1.6 to 3 times too large."}, "notes": ["The gradients are for atoms at rest. Vzz is the tensor's principal value of largest size. A coupling is the size of eQVzz/h, for the isotope's tabulated quadrupole moment Q (Stone, IAEA, INDC(NDS)-0833, 2021). A site's number counts its element's sites in the structure's order.", "Spin–orbit coupling is left out, which can move the gradients at and beside Tl. In our tests it moved some heavy elements' by next to nothing, and Bi's in Bi₂Se₃ by over half.", "We haven't compared a gradient at Tl1, Tl2 and Tl3 with measurement, so the known error doesn't cover it.", "The gradients are those of the magnetic state, whose order, uneven filling of the orbitals or slight distortion can give a site a gradient or an asymmetry that the structure's symmetry forbids. Where it makes a site's atoms differ, the largest is given. An NQR line leaves out the hyperfine field of that order, which would split it.", "The remaining notes are on the crystal's structure and ground state.", "Without a U, r²SCAN+rVV10 can turn an insulating oxide or halide with moments into a metal.", "r²SCAN+rVV10 can give a metal moments that are too large, or that the real one lacks, and can choose the wrong order."], "caution": "Some of these results are doubtful; see the notes after them.", "structure": {"cell": {"a": 8.074, "b": 8.481, "c": 9.163, "alpha": 89.62, "beta": 86.42, "gamma": 78.32}, "sites": [["Tl", "2i", 0.1574, 0.6565, 0.3319], ["Tl", "2i", 0.2422, 0.1795, 0.4008], ["Tl", "2i", 0.3476, 0.3232, 0.8687], ["Mo", "1a", 0, 0, 0], ["Br", "2i", 0.0655, 0.6967, 0.0032], ["Br", "2i", 0.088, 0.005, 0.7272], ["Br", "2i", 0.1389, 0.5312, 0.6317], ["Br", "2i", 0.2969, 0.0014, 0.0634], ["Br", "2i", 0.4245, 0.4082, 0.1996], ["Br", "2i", 0.4289, 0.8125, 0.422]], "relaxed_in": "r²SCAN+rVV10", "starting_structure": "a calculated one from the Alexandria database"}, "values": {"sites": {"Tl1": {"Vzz_1e21_V_per_m2": -3.82, "asymmetry": 0.95}, "Tl2": {"Vzz_1e21_V_per_m2": 5.88, "asymmetry": 0.89}, "Tl3": {"Vzz_1e21_V_per_m2": -8.96, "asymmetry": 0.19}, "Mo": {"Vzz_1e21_V_per_m2": 8.34, "asymmetry": 0.74, "isotope": "95Mo", "quadrupole_coupling_size_MHz": 4.44, "highest_NQR_line_MHz": 1.23}, "Br1": {"Vzz_1e21_V_per_m2": 17.1, "asymmetry": 0.61, "Vzz_axis": "towards a neighbouring Mo", "isotope": "79Br", "quadrupole_coupling_size_MHz": 128, "highest_NQR_line_MHz": 67.6}, "Br2": {"Vzz_1e21_V_per_m2": 20.0, "asymmetry": 0.67, "Vzz_axis": "towards a neighbouring Mo", "isotope": "79Br", "quadrupole_coupling_size_MHz": 149, "highest_NQR_line_MHz": 79.9}, "Br3": {"Vzz_1e21_V_per_m2": 24.6, "asymmetry": 0.19, "Vzz_axis": "at 19° to its shortest bond (to Tl)", "isotope": "79Br", "quadrupole_coupling_size_MHz": 183, "highest_NQR_line_MHz": 92.3}, "Br4": {"Vzz_1e21_V_per_m2": 18.1, "asymmetry": 0.88, "Vzz_axis": "towards a neighbouring Mo", "isotope": "79Br", "quadrupole_coupling_size_MHz": 135, "highest_NQR_line_MHz": 75.8}, "Br5": {"Vzz_1e21_V_per_m2": 15.4, "asymmetry": 0.87, "Vzz_axis": "towards a neighbouring Tl", "isotope": "79Br", "quadrupole_coupling_size_MHz": 115, "highest_NQR_line_MHz": 64.1}, "Br6": {"Vzz_1e21_V_per_m2": 18.8, "asymmetry": 0.35, "Vzz_axis": "towards a neighbouring Tl", "isotope": "79Br", "quadrupole_coupling_size_MHz": 140, "highest_NQR_line_MHz": 71.5}}}, "ground_state": {"method": "r²SCAN+rVV10", "program": "dft", "energy_above_hull_meV_per_atom": 79, "magnetic_order": "antiferromagnetic"}, "notes_on_the_results": {"notes": ["By Löwdin's projections, Br2's p orbital along the axis of Vzz holds 1.64 electrons, and the two across it 1.81 each on average; Br3's p orbital along the axis of Vzz holds 1.62 electrons, and the two across it 1.83 each on average; Br6's p orbital along the axis of Vzz holds 1.66 electrons, and the two across it 1.83 each on average. These counts move charge from anions to cations, so they compare only between sites with like neighbours, and to about 0.03 electron. In our tests such counts followed large changes of a gradient, but not always those of about 10%.", "At Tl1, Tl2, Tl3 and Mo, a coarser mesh of k-points may change the gradient by up to a quarter, or by 0.04 × 10²¹ V/m² where it is small.", "Where the asymmetry is near 1, Vzz's sign and axis say little.", "The remaining notes are on the crystal's structure and ground state.", "The crystal's relaxation began in space group R-3 with 19 atoms in the primitive cell, and didn't keep that symmetry."]}, "run_times": {"this_property": ["r²SCAN+rVV10 single point with electric field gradients, 2 runs (38 atoms, spin-polarised): 7.5 min (108 k-points) and 8.4 min (48 k-points) on 16 vCPUs (Intel Xeon).", "r²SCAN+rVV10 single point (38 atoms, 72 k-points, spin-polarised): 7.5 min on 16 vCPUs (Intel Xeon).", "Together these used 6.2 vCPU-hours."]}}